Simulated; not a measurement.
{"formula": "BaSiO3", "space_group": "P2_12_12_1", "property": "Seebeck coefficient against doping and temperature", "of": {"carriers": "electrons"}, "method": {"name": "Boltzmann equation at a constant relaxation time, on r²SCAN's bands with spin–orbit coupling", "program": "The DFT code and BoltzTraP2 26.3.1", "known_error": "In our only tests with gaps over 1 eV in r²SCAN, on three oxides and TiCoSb, whose gaps reach 2.2 eV, it fell short of all 14 measured coefficients, typically by a third. Our checks add no k-points between the lines that a note describes, so a value can occasionally be off by several times what they show, above all where many bands cross near an edge, as in a supercell."}, "notes": ["Each mass is that of one parabolic band with as many electrons and the same conductivity or Seebeck coefficient.", "The values without an axis are for grains of all orientations side by side.", "While one sign of carrier conducts, the coefficient depends on how the relaxation time changes with energy, and not on its length. The second set of values has scattering in proportion to the density of states, which in doped crystals missed measurements by more, nearly always falling short, and sometimes had the wrong sign.", "Doping only moves the Fermi level in the static crystal's bands, which is crude at 10²¹ per cm³. Phonon drag and polarons are left out, and whether the crystal can be so doped or so heated isn't calculated.", "The remaining notes are on the crystal's structure and ground state.", "A real form can lie above another if it is made at high pressure or temperature. DFT can also misrank two forms, as r²SCAN puts rutile above anatase, and hcp Co above bcc.", "The gap in r²SCAN is typically 20 to 30% too narrow, by our tests."], "caution": "Some of these results are doubtful; see the notes after them.", "values": {"net_doping_per_cm3": [1e+18, 1e+19, 1e+20, 1e+21], "seebeck_coefficient_microvolt_per_K": {"300 K": [-388, -199, -61, null], "600 K": [-478, -283, -114, null], "900 K": [-533, -337, -156, null]}, "seebeck_coefficient_with_scattering_by_density_of_states_microvolt_per_K": {"300 K": [-344, -159, -38, null], "600 K": [-431, -238, -77, null], "900 K": [-482, -286, -110, null]}, "seebeck_coefficient_by_axis_microvolt_per_K": {"a": {"300 K": [-388, -199, -60, null], "600 K": [-478, -282, -112, null], "900 K": [-532, -335, -154, null]}, "b": {"300 K": [-388, -199, -61, null], "600 K": [-478, -283, -114, null], "900 K": [-533, -336, -156, null]}, "c": {"300 K": [-389, -199, -62, null], "600 K": [-479, -284, -114, null], "900 K": [-534, -338, -158, null]}}, "conductivity_over_relaxation_time_1e18_per_ohm_m_s": {"300 K": [0.063, 0.63, 6.0, null], "600 K": [0.061, 0.61, 5.9, null], "900 K": [0.059, 0.59, 5.7, null]}, "conductivity_over_relaxation_time_by_axis_1e18_per_ohm_m_s": {"a": {"300 K": [0.058, 0.57, 5.4, null], "600 K": [0.056, 0.56, 5.3, null], "900 K": [0.054, 0.54, 5.1, null]}, "b": {"300 K": [0.06, 0.6, 5.7, null], "600 K": [0.059, 0.59, 5.6, null], "900 K": [0.057, 0.57, 5.5, null]}, "c": {"300 K": [0.071, 0.71, 6.8, null], "600 K": [0.069, 0.69, 6.7, null], "900 K": [0.067, 0.67, 6.5, null]}}, "fermi_level_above_the_conduction_band_bottom_eV": {"300 K": [-0.05, 0.02, 0.17, null], "600 K": [-0.16, -0.03, 0.16, null], "900 K": [-0.29, -0.1, 0.13, null]}, "conductivity_mass_in_electron_masses": {"300 K": [0.45, 0.45, 0.47, null], "600 K": [0.46, 0.46, 0.48, null], "900 K": [0.48, 0.48, 0.49, null]}, "seebeck_mass_in_electron_masses": {"300 K": [0.44, 0.44, 0.45, null], "600 K": [0.45, 0.45, 0.45, null], "900 K": [0.45, 0.45, 0.46, null]}, "highest_power_factor_over_relaxation_time_1e10_W_per_m_K2_s": {"300 K": 2.8, "600 K": 7.7, "900 K": 15}, "doping_at_that_power_factor_per_cm3": {"300 K": 3e+19, "600 K": 7e+19, "900 K": 7e+20}, "seebeck_coefficient_at_that_power_factor_microvolt_per_K": {"300 K": -131, "600 K": -132, "900 K": -70}, "with_a_coefficient_of_at_least_100_microvolt_per_K": {"highest_power_factor_over_relaxation_time_1e10_W_per_m_K2_s": {"900 K": 14}, "doping_at_that_power_factor_per_cm3": {"900 K": 2e+20}, "seebeck_coefficient_at_that_power_factor_microvolt_per_K": {"900 K": -122}}, "gap_of_these_bands_eV": 5.35}, "structure": {"cell": {"a": 4.589, "b": 5.617, "c": 12.473}, "sites": [["Ba", "4a", 0.2292, 0.1868, 0.1425], ["Si", "4a", 0.176, 0.8005, 0.9266], ["O", "4a", 0.177, 0.28, 0.5433], ["O", "4a", 0.2413, 0.0762, 0.9041], ["O", "4a", 0.2435, 0.6142, 0.8328]], "relaxed_in": "r²SCAN", "starting_structure": "a calculated one from the Materials Project"}, "ground_state": {"method": "r²SCAN", "program": "dft", "energy_above_hull_meV_per_atom": 15, "magnetic_order": "none"}, "notes_on_the_results": {"notes": ["The bands have a gap of 5.35 eV, against a gap of 5.36 eV without spin–orbit coupling.", "The sums count the calculated bands' states within 1.2 eV of the band edges, with BoltzTraP2's limit on the Fermi function's argument (fd._FD_XMAX) set to 60. For the second set, our script finds the mean squared velocity at each energy in bins of 0.005 meV, on up to eight randomly shifted k-meshes.", "BoltzTraP2 interpolated the bands from 549 k-points that symmetry leaves distinct, and misses further points near the edges by about 2 meV. The crystal's lattice planes lie up to 12.5 Å apart, so each k-point near a band edge was put on a line of 16 across the zone, at right angles to those planes. As a check, the sums were repeated with lines of half as many, and with a Fourier series that is smoother from one line to the next, each time with other random shifts. That changes the given tables of Seebeck coefficients and conductivities by 2% or less, with a coefficient's size taken as at least 86 μV/K and at most 500.", "A null Seebeck coefficient at one doping is where the Fermi level would lie over 0.5 eV beyond the gap, which wasn't calculated.", "The highest power factor is sought among the dopings of 10¹⁷ to 10²¹ per cm³ that give the coefficient the carriers' own sign, and leave the Fermi level within 0.5 eV of the gap. At 900 K it is still rising at one of those limits. At 900 K its coefficient is under 100 μV/K in size, so the carriers' own conduction of heat would leave a poor thermoelectric.", "The remaining notes are on the crystal's structure and ground state.", "The crystal lies 15 meV per atom above another structure of this formula, one from the Materials Project in space group C2/c."]}, "run_times": {"this_property": ["r²SCAN+SOC single point with band energies, 5 runs (20 atoms, 32 k-points): from 99 s (bands at 25 k-points) to 6.8 min (bands at 217 k-points) on 16 vCPUs, summing to 21 min.", "BoltzTraP2, band interpolation and Boltzmann transport, 3 runs (20 atoms, 36 bands): from 32 s (299 irreducible k-points) to 50 s (549 irreducible k-points) on 4 vCPUs (Intel Xeon), summing to 2.1 min.", "Together these used 5.8 vCPU-hours."]}}